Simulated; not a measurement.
{"formula": "CuMgF4", "space_group": "I4/mcm", "property": "orbital make-up of the electronic states", "method": {"name": "r²SCAN+U (U = 3 eV on Cu), with Löwdin's projections of the states", "program": "our DFT code", "known_error": "In our tests on eleven compounds of Cr to Ni, VASP's U, which acts on other orbitals than our DFT code's, gave the d states 1 to 9 points more of the valence edge, in one made the lowest empty state another band's, and moved the d states' centre up by up to 0.4 eV and the anion's p down by up to 0.6 in the five where those were compared, while another choice of orbitals often changes a share by 10 to 60% of itself."}, "notes": ["Our DFT code projects the states on free atoms' orbitals, made orthogonal by Löwdin's method, and our own script averages over energy, so counts and shares are approximate.", "A shell's centre is the mean energy of the middle 80% of its filled states, over all its element's atoms, and its marks are the means around their 10% and 90% points. Its count includes its share of the bonds, so a formally empty shell has one too.", "What a shell has below the lowest energy that is counted, as in the 2s bands of N, O and F, is left out, so its count can be short.", "Energies are from the valence-band top, and states are counted down to −12 eV. A shell may have gaps between its marks, so its centre is a mean and needn't be a level. Weight in a distant band can pull a mark far out, and the centre too.", "The U lowers the filled states of the shell that it acts on and raises the empty ones, so these figures depend on its size.", "The shares of the highest filled and the lowest empty state are means over any states that are degenerate with them. Those within 0.3 eV can differ, since a flatter band nearby can outweigh that state.", "The rest of the states lies in shells that aren't named, such as most elements' outer s, or in no orbital, as between the atoms. Most metals' empty p shells aren't projected on, so their neighbours' counts and shares take in part of that weight.", "The remaining notes are on the crystal's structure and ground state.", "In our tests on five chlorides and bromides, the gap in r²SCAN with a U was up to 1.5 eV too narrow. We have tested no fluoride, whose gap may be several eV too narrow.", "r²SCAN+U can choose the wrong magnetic order, or give one to a crystal that really has none."], "caution": "The crystal's structure or ground state is in some doubt; see the notes after the results.", "structure": {"cell": {"a": 5.01, "c": 9.922}, "sites": [["Cu", "4d", 0, 0.5, 0], ["Mg", "4a", 0, 0, 0.25], ["F", "16l", 0.1922, 0.6922, 0.134]], "relaxed_in": "r²SCAN+U (U = 3 eV on Cu)", "starting_structure": "a calculated one from the Materials Project"}, "values": {"filled_shells": {"Cu 3d": {"electrons_per_atom": 9.1, "centre_eV": -2.36, "lower_mark_eV": -4.9, "upper_mark_eV": -0.6}, "F 2p": {"electrons_per_atom": 5.8, "centre_eV": -2.69, "lower_mark_eV": -4.7, "upper_mark_eV": -0.9}}, "shares_within_0.3_eV_of_the_valence_band_top_percent": {"F 2p": 57, "Cu 3d": 41, "the rest": 2}, "shares_within_0.3_eV_of_the_conduction_band_bottom_percent": {"Cu 3d": 77, "F 2p": 20, "the rest": 3}, "shares_of_the_highest_filled_state_percent": {"Cu 3d": 50, "F 2p": 47, "the rest": 2}, "shares_of_the_lowest_empty_state_percent": {"Cu 3d": 77, "F 2p": 19, "the rest": 3}}, "ground_state": {"method": "r²SCAN+U", "program": "our DFT code", "energy_above_hull_meV_per_atom": 76, "magnetic_order": "antiferromagnetic"}, "notes_on_the_results": {"notes": ["The remaining notes are on the crystal's structure and ground state.", "The electrons with a U may settle in several states, and this is the lowest that a search found in this cell."]}, "run_times": {"this_property": ["Our DFT code, r²SCAN+U single point with density of states (24 atoms, 75 k-points, 726-point k-mesh for the density of states, spin-polarised): 35 s on 16 vCPUs (AMD EPYC)."]}}